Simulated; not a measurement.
{"formula": "Rb2LiVCl6", "space_group": "C2/m", "property": "phonon spectrum", "method": {"name": "harmonic phonons by finite displacements in r²SCAN+U", "program": "The DFT code for the forces and phonopy 4.13 for the interpolation, with our own scripts for the force constants and sums", "known_error": "In our tests of r²SCAN on magnetic insulators, mostly with a U, the highest optical frequency at Γ, without any longitudinal shift, was typically 1% from the measured one and at worst 35% (17 crystals), and the entropy, which lacks the spins' part, up to 22% too low (4)."}, "notes": ["The force constants are from frozen waves at 6 distinct wavevectors, on a superlattice that is at least 14 Å across.", "The LO–TO splitting is from Born charges and ε∞ found by perturbation theory with PBEsol+U, on the crystal as relaxed in PBEsol+U, with a U of 2.4 eV on V, so the longitudinal modes and the highest frequency are less sure than the rest.", "The sums over the modes are given whether or not the crystal survives to each temperature, and leave out anharmonicity, thermal expansion and the spins' part.", "An instability between the calculated wavevectors could be missed, as could a weak one to a uniform strain.", "The Debye temperature is that of a Debye spectrum with the same mean frequency, and can lie far from the usual one, which rests on the sound waves.", "The dispersion's lines are in the reciprocal axes of the conventional cell, and run from Γ up to the wave that doubles the primitive cell. A point with * is interpolated, which is least sure for the lowest branches, and can make a real mode imaginary. At ζ = 0 the longitudinal modes have their shift for that direction.", "Wavevectors q are in the reciprocal axes of the conventional cell.", "The remaining notes are on the crystal's structure and ground state.", "In our tests on five chlorides and bromides, the gap in r²SCAN with a U was up to 1.5 eV too narrow.", "r²SCAN+U can choose the wrong magnetic order, or give one to a crystal that really has none.", "With a U, an order of the d orbitals can distort a crystal far more than it really does."], "caution": "Some of these results are doubtful; see the notes after them.", "structure": {"cell": {"a": 12.209, "b": 7.045, "c": 12.38, "beta": 109.17}, "sites": [["Rb", "4i", 0.1258, 0, 0.3775], ["Rb", "4i", 0.2916, 0, 0.8728], ["Li", "4i", 0.4132, 0, 0.2381], ["V", "2a", 0, 0, 0], ["V", "2d", 0, 0.5, 0.5], ["Cl", "4i", 0.1986, 0, 0.1208], ["Cl", "4i", 0.382, 0, 0.6219], ["Cl", "8j", 0.042, 0.2407, 0.8826], ["Cl", "8j", 0.1189, 0.2621, 0.6203]], "relaxed_in": "r²SCAN+U (U = 1 eV on V)", "starting_structure": "a calculated one from the Materials Cloud three-dimensional crystals database, as copied in the data set Massive Atomic Diversity"}, "values": {"has_imaginary_modes": false, "highest_frequency_cm-1": 359, "optical_frequencies_at_gamma_cm-1": [28, 28, 38, 40, 41, 52, 52, 56, 57, 59, 60, 60, 60, 69, 70, 70, 71, 72, 77, 78, 99, 100, 109, 111, 120, 132, 141, 155, 157, 158, 159, 161, 164, 166, 176, 177, 179, 179, 180, 185, 203, 209, 209, 215, 215, 238, 240, 248, 282, 283, 294, 298, 312, 324, 331, 338, 359], "frequencies_at_zone_boundary_cm-1": {"q = (0, 0, 1/2)": [21, 21, 27, 28, 31, 32, 44, 44, 49, 53, 54, 58, 58, 60, 60, 62, 69, 69, 71, 73, 78, 80, 80, 85, 105, 106, 112, 120, 131, 140, 154, 154, 156, 158, 158, 169, 169, 171, 174, 175, 191, 196, 199, 202, 202, 207, 214, 214, 234, 234, 288, 288, 294, 304, 307, 316, 319, 328, 352, 359], "q = (1, 0, 0)": [34, 41, 44, 45, 48, 48, 49, 53, 54, 57, 60, 61, 63, 66, 69, 70, 70, 70, 71, 76, 87, 90, 94, 96, 110, 111, 114, 117, 137, 139, 147, 149, 159, 161, 164, 165, 169, 174, 178, 178, 181, 182, 192, 197, 205, 211, 212, 237, 245, 246, 258, 275, 292, 295, 296, 310, 322, 326, 333, 344], "q = (1/2, 1/2, 1/2)": [35, 43, 44, 46, 48, 48, 49, 52, 56, 58, 59, 61, 63, 67, 69, 70, 71, 71, 71, 77, 87, 91, 92, 96, 99, 114, 117, 124, 132, 144, 146, 150, 159, 159, 160, 165, 169, 172, 176, 178, 179, 184, 197, 198, 205, 211, 212, 239, 245, 247, 257, 275, 284, 293, 294, 309, 315, 332, 337, 349], "q = (1, 0, 1/2)": [36, 41, 44, 46, 46, 49, 50, 51, 56, 58, 58, 59, 67, 68, 69, 70, 72, 72, 76, 80, 81, 84, 85, 100, 112, 112, 114, 117, 133, 135, 151, 152, 157, 160, 165, 167, 168, 171, 172, 175, 186, 194, 195, 195, 200, 212, 218, 231, 233, 248, 261, 276, 293, 300, 305, 307, 316, 328, 331, 345], "q = (1/2, 1/2, 0)": [36, 40, 45, 46, 46, 49, 50, 51, 57, 58, 59, 60, 68, 68, 69, 70, 71, 71, 78, 79, 82, 83, 86, 99, 102, 114, 116, 124, 128, 141, 150, 152, 158, 160, 163, 165, 168, 169, 169, 178, 188, 192, 196, 198, 200, 213, 218, 232, 233, 248, 261, 276, 293, 294, 301, 306, 307, 332, 337, 351]}, "dispersion_cm-1": {"(ζ, 0, 0)": {"ζ = 0": [0, 0, 0, 28, 28, 38, 40, 41, 52, 52, 56, 57, 60, 60, 60, 60, 69, 70, 71, 72, 77, 78, 86, 99, 100, 109, 111, 120, 133, 141, 155, 157, 159, 161, 164, 164, 166, 177, 178, 179, 179, 182, 185, 204, 209, 209, 215, 224, 238, 240, 253, 283, 294, 298, 305, 324, 331, 334, 342, 359], "ζ = 1/2*": [25, 27, 32, 44, 46, 47, 48, 51, 52, 53, 56, 59, 60, 61, 61, 62, 67, 71, 75, 77, 81, 83, 90, 91, 105, 111, 113, 117, 134, 140, 153, 153, 160, 160, 164, 166, 168, 172, 177, 178, 179, 184, 192, 201, 207, 213, 217, 226, 237, 245, 252, 276, 292, 297, 314, 317, 323, 326, 340, 348], "ζ = 1": [34, 41, 44, 45, 48, 48, 49, 53, 54, 57, 60, 61, 63, 66, 69, 70, 70, 70, 71, 76, 87, 90, 94, 96, 110, 111, 114, 117, 137, 139, 147, 149, 159, 161, 164, 165, 169, 174, 178, 178, 181, 182, 192, 197, 205, 211, 212, 237, 245, 246, 258, 275, 292, 295, 296, 310, 322, 326, 333, 344]}, "(0, ζ, 0)": {"ζ = 0": [0, 0, 0, 28, 28, 38, 40, 41, 52, 52, 56, 57, 59, 60, 60, 60, 69, 70, 71, 71, 77, 78, 88, 99, 100, 109, 111, 120, 132, 142, 155, 157, 159, 159, 161, 166, 171, 176, 177, 179, 180, 180, 185, 203, 209, 209, 215, 228, 238, 240, 248, 282, 283, 294, 312, 318, 331, 338, 349, 359], "ζ = 1/2*": [37, 45, 45, 47, 49, 50, 51, 54, 57, 58, 59, 60, 63, 64, 67, 67, 74, 77, 79, 80, 81, 83, 87, 89, 105, 114, 114, 123, 130, 142, 150, 154, 156, 162, 165, 165, 168, 168, 176, 178, 178, 188, 194, 198, 210, 215, 216, 230, 242, 244, 247, 273, 292, 293, 304, 305, 322, 328, 338, 346], "ζ = 1": [34, 41, 44, 45, 48, 48, 49, 53, 54, 57, 60, 61, 63, 66, 69, 70, 70, 70, 71, 76, 87, 90, 94, 96, 110, 111, 114, 117, 137, 139, 147, 149, 159, 161, 164, 165, 169, 174, 178, 178, 181, 182, 192, 197, 205, 211, 212, 237, 245, 246, 258, 275, 292, 295, 296, 310, 322, 326, 333, 344]}, "(0, 0, ζ)": {"ζ = 0": [0, 0, 0, 28, 28, 38, 40, 41, 52, 52, 56, 57, 60, 60, 60, 69, 70, 70, 71, 72, 72, 77, 78, 99, 101, 109, 111, 120, 132, 141, 155, 157, 159, 159, 161, 164, 166, 176, 177, 179, 179, 185, 186, 207, 209, 209, 215, 215, 238, 240, 282, 283, 294, 298, 312, 314, 324, 331, 348, 359], "ζ = 1/4*": [11, 11, 27, 29, 30, 35, 36, 41, 52, 52, 57, 57, 59, 60, 60, 66, 69, 70, 71, 72, 74, 79, 79, 95, 101, 108, 111, 120, 132, 140, 156, 156, 157, 158, 159, 167, 168, 172, 175, 176, 188, 189, 191, 206, 207, 207, 214, 215, 236, 237, 284, 287, 292, 302, 309, 317, 321, 330, 350, 359], "ζ = 1/2": [21, 21, 27, 28, 31, 32, 44, 44, 49, 53, 54, 58, 58, 60, 60, 62, 69, 69, 71, 73, 78, 80, 80, 85, 105, 106, 112, 120, 131, 140, 154, 154, 156, 158, 158, 169, 169, 171, 174, 175, 191, 196, 199, 202, 202, 207, 214, 214, 234, 234, 288, 288, 294, 304, 307, 316, 319, 328, 352, 359]}}, "density_of_states": {"bin_width_cm-1": 20, "percent_of_modes": [0, 4, 17, 13, 6, 6, 3, 7, 11, 6, 6, 3, 3, 2, 3, 4, 4, 2]}, "mean_frequency_cm-1": 150, "mean_frequency_by_element_cm-1": {"Rb": 57, "Li": 236, "V": 233, "Cl": 153}, "debye_temperature_of_the_mean_frequency_K": 288, "widest_gap_cm-1": 0, "zero_point_energy_meV_per_atom": 28.0, "vibrational_free_energy_meV_per_atom": {"50 K": 27, "100 K": 21, "200 K": -3, "298 K": -39, "600 K": -190, "1000 K": -449}, "vibrational_entropy_J_per_K_mol_atoms": {"50 K": 6.7, "100 K": 16.0, "200 K": 29.7, "298 K": 38.9, "600 K": 55.8, "1000 K": 68.4}, "isochoric_heat_capacity_J_per_K_mol_atoms": {"50 K": 10.0, "100 K": 17.0, "200 K": 22.1, "298 K": 23.6, "600 K": 24.6, "1000 K": 24.8}, "isochoric_specific_heat_at_298_K_J_per_g_K": 0.533, "mean_on_site_force_constant_N_per_m": {"Rb": 18, "Li": 24, "V": 195, "Cl": 62}, "rms_displacement_along_one_axis_at_298_K_Å": {"Rb": 0.179, "Li": 0.175, "V": 0.114, "Cl": 0.162}, "rms_displacement_along_one_axis_at_0_K_Å": {"Rb": 0.061, "Li": 0.106, "V": 0.047, "Cl": 0.066}, "rms_displacement_by_axis_at_298_K_Å": {"Rb": {"a": 0.171, "b": 0.171, "c": 0.192}, "Li": {"a": 0.185, "b": 0.183, "c": 0.157}, "V": {"a": 0.115, "b": 0.114, "c": 0.112}, "Cl": {"a": 0.16, "b": 0.161, "c": 0.163}}}, "ground_state": {"method": "r²SCAN+U", "program": "dft", "energy_above_hull_meV_per_atom": 0, "magnetic_order": "ferromagnetic", "kind_of_order_is_decided_in_this_method": false}, "notes_on_the_results": {"notes": ["The optical frequencies at Γ are without the shift of the longitudinal modes, which takes none above the highest.", "The zone's boundary is listed only where a wave doubles the cell. The softest mode there has 49% of its kinetic energy on Cl and 39% on Rb, and moves the atoms mostly along b.", "The spectrum has no gap wider than 6 cm⁻¹.", "The forces are those of its calculated ferromagnetic order at 0 K.", "Its d or f orbitals are ordered, and how its modes split depends on which of their states the search found.", "The remaining notes are on the crystal's structure and ground state.", "The crystal's structure is within 0.1 Å of space group R-3m.", "The crystal's relaxation began in space group R-3m with 20 atoms in the primitive cell, and didn't keep that symmetry.", "The magnetic order is undecided, since the lowest states are too close to rank with confidence. The spins lie 7.0 Å or more apart and hardly couple, so they would be paramagnetic at all but the lowest temperatures.", "The gap depends on the order: in r²SCAN+U and on the same k-points, another state, with opposed spins and no net moment, has a gap that is 0.10 eV wider."]}, "run_times": {"this_property": ["r²SCAN+U single point, 161 runs (spin-polarised): from 28 s (20 atoms, 72 k-points) to 4.8 min (40 atoms, 36 k-points) on 16 vCPUs, summing to 5.9 h.", "PBEsol+U single point, 4 runs (20 atoms, spin-polarised): from 11 s (15 k-points, light settings) to 27 s (24 k-points) on 4 vCPUs (AMD EPYC), summing to 72 s.", "PBEsol+U search for the lowest filling of the orbitals, 2 runs (20 atoms, spin-polarised, light settings): 10 s (9 k-points) and 3.0 min (4 k-points) on 4 vCPUs (AMD EPYC).", "PBEsol+U relaxation, 2 runs (20 atoms, spin-polarised): 17 s (24 k-points, 6 steps) and 22 s (81 k-points, 2 steps) on 16 vCPUs (AMD EPYC).", "PBEsol+U single point with band energies, 2 runs (20 atoms, 81 k-points, spin-polarised): 18 s (bands at 10 k-points) and 26 s (bands at 55 k-points) on 16 vCPUs (AMD EPYC).", "PBEsol+U DFPT permittivity and Born charges with their ground state (20 atoms, 64 k-points, further k-points of its own for the field's response, spin-polarised): 4.4 min on 16 vCPUs (AMD EPYC).", "phonopy, phonon spectrum and thermal properties from given force constants (20 atoms): 6 s on 4 vCPUs (AMD EPYC).", "phonopy, phonon density of states from given force constants (20 atoms): 3 s on 4 vCPUs (AMD EPYC).", "phonopy, phonon dispersion from given force constants (20 atoms): 2 s on 4 vCPUs (AMD EPYC).", "Together these used 96 vCPU-hours."]}}